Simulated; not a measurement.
{"formula": "KLiFe2P2", "space_group": "P4mm", "property": "altermagnetism and spin splitting", "method": {"name": "r²SCAN", "program": "dft", "known_error": "Its classing of a given order agreed with a second analysis for all 137 antiferromagnets in our tests, so it is as sure as the calculated order and structure."}, "notes": ["In the calculated order, spins are opposed in half of the Fe–Fe pairs at 2.72 Å and in all at 3.85 Å. The real crystal's pattern can be another.", "The remaining notes are on the crystal's structure and ground state.", "r²SCAN puts the magnetic metals Cr, Fe and Co too low in energy beside many of their compounds, so one that has been made can seem unstable, most of all where that element is among its competing phases.", "In square sheets of Fe in tetrahedra, r²SCAN gives moments that are too large, and often a gap. Real crystals with such sheets are mostly metals, with smaller moments or, as in FeSe and LiFeAs, no magnetic order.", "r²SCAN can give a metal moments that are too large, or that the real one lacks, and can choose the wrong order."], "caution": "The crystal's structure or ground state is in some doubt; see the notes after the results.", "values": {"is_altermagnet": false, "largest_spin_moment_within_a_sphere_μB": 2.57, "best_other_order_less_best_altermagnet_meV_per_magnetic_atom": -167}, "structure": {"cell": {"a": 3.849, "c": 7.702}, "sites": [["K", "1a", 0, 0, 0], ["Li", "1b", 0.5, 0.5, 0.3723], ["Fe", "2c", 0.5, 0, 0.6106], ["P", "1a", 0, 0, 0.4356], ["P", "1b", 0.5, 0.5, 0.7739]], "relaxed_in": "r²SCAN", "starting_structure": "a calculated one from the Open Quantum Materials Database"}, "ground_state": {"method": "r²SCAN", "program": "dft", "energy_above_hull_meV_per_atom": 22, "magnetic_order": "antiferromagnetic"}, "notes_on_the_results": {"notes": ["It isn't an altermagnet, since a translation takes one spin's atoms to the other's, which makes the two spins' bands the same at every k-point. Of the orders that were searched, the best altermagnet lies 167 meV per Fe higher. That compares the best order of each sort on the structure and k-points of the search's rougher runs, and so leaves out what each gains by relaxing.", "The remaining notes are on the crystal's structure and ground state.", "In its magnetic order, a distortion strains the crystal by up to 1.6%, which is averaged out in the structure that is given."]}}